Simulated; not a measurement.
{"formula": "NaSbF6", "space_group": "Fm-3m", "property": "electric field gradients and quadrupole couplings", "method": {"name": "r²SCAN", "program": "dft", "known_error": "In our tests on 74 crystals, 83 quadrupole couplings of various elements lay typically 10% from the measured ones, and within 25% four times in five, though small ones can be far off."}, "notes": ["The gradients are for atoms at rest. Vzz is the tensor's principal value of largest size.", "Spin–orbit coupling is left out, which can move the gradients at and beside Sb. In our tests it moved some heavy elements' by next to nothing, and Bi's in Bi₂Se₃ by over half.", "The remaining notes are on the crystal's structure and ground state.", "A real form can lie above another if it is made at high pressure or temperature. DFT can also misrank two forms, as r²SCAN puts rutile above anatase, and hcp Co above bcc.", "The gap of a halide in r²SCAN is typically 25 to 35% too narrow, by our tests."], "caution": "The crystal's structure or ground state is in some doubt; see the notes after the results.", "values": {"sites": {"Na": {"Vzz_1e21_V_per_m2": 0.0}, "Sb": {"Vzz_1e21_V_per_m2": 0.0}, "F": {"Vzz_1e21_V_per_m2": 15.9, "asymmetry": 0.0, "Vzz_axis": "along ⟨100⟩ (towards a neighbouring Sb)"}}}, "structure": {"cell": {"a": 8.315}, "sites": [["Na", "4a", 0, 0, 0], ["Sb", "4b", 0.5, 0.5, 0.5], ["F", "24e", 0.2726, 0, 0]], "relaxed_in": "r²SCAN", "starting_structure": "a calculated one from the Materials Project"}, "ground_state": {"method": "r²SCAN", "program": "dft", "energy_above_hull_meV_per_atom": 7, "magnetic_order": "none"}, "notes_on_the_results": {"notes": ["Among the atoms of F, Vzz lies along 3 different directions.", "By Löwdin's projections, F's p orbital along the axis of Vzz holds 1.74 electrons, and the two across it 1.95 each on average. These counts move charge from anions to cations, so they compare only between sites with like neighbours, and to about 0.03 electron. In our tests such counts followed large changes of a gradient, but not always those of about 10%.", "The remaining notes are on the crystal's structure and ground state.", "The crystal lies 7 meV per atom above another structure of this formula, one built by analogy with a form of NaBiF₆, in space group R-3."]}, "run_times": {"this_property": ["r²SCAN single point with electric field gradients (8 atoms, 7×7×7 k-mesh): 4 s on 4 vCPUs (AMD EPYC).", "r²SCAN single point (8 atoms, 7×7×7 k-mesh): 5 s on 4 vCPUs (AMD EPYC).", "Together these used 36 vCPU-seconds."]}}